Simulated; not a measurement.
{"formula": "Pd(SO4)2", "space_group": "C2/m", "property": "refractive index and optical absorption", "method": {"name": "r²SCAN+rVV10 by independent particles, moved to HSE06's gap, without excitons, local fields, phonons or spin–orbit coupling", "program": "dft", "known_error": "In our tests on 54 crystals with direct gaps over 1.2 eV, it missed the refractive index measured below the gap by 3% on average, while Abbe numbers were about a quarter too high, and absorption near the edge was often only half the measured."}, "notes": ["Local fields would lower the index and the absorption most for light polarised perpendicular to its chains.", "If this gap lies between the filled and the empty d levels of Pd, excitations within that shell can absorb light far below it.", "The onsets share the error of HSE06's gap. We have no test on such crystals, and in our tests on nine compounds of Pd, Pt or Ir without moments, none an oxide, fluoride or chloride, HSE06 missed the measured gap by 0.3 eV on average, either way.", "Coordinates of k are in the reciprocal axes of the conventional cell.", "The remaining notes are on the crystal's structure and ground state.", "In our tests on compounds of Rh, Ir, Pd, Pt or Au with oxygen or a halogen, the gap in r²SCAN+rVV10 was typically 30 to 50% narrower than HSE06's, which may itself be too wide."], "caution": "The crystal's structure or ground state is in some doubt; see the notes after the results.", "structure": {"cell": {"a": 9.518, "b": 6.59, "c": 4.55, "beta": 100.8}, "sites": [["Pd", "2a", 0, 0, 0], ["S", "4i", 0.1966, 0, 0.6576], ["O", "4i", 0.1748, 0, 0.321], ["O", "4i", 0.3467, 0, 0.7636], ["O", "8j", 0.115, 0.1754, 0.7654]], "relaxed_in": "r²SCAN+rVV10", "starting_structure": "a calculated one from the Alexandria database"}, "values": {"refractive_index_at_long_wavelengths": 2.13, "electronic_permittivity": 4.52, "refractive_index_at_589_nm": 2.31, "refractive_index_at_589_nm_by_polarisation": {"along b": 1.74, "at 30° from a": 2.43, "at 41° from c": 2.65}, "birefringence_at_long_wavelengths": 0.643, "birefringence_at_589_nm": 0.909, "abbe_number": 6.8, "onset_of_direct_absorption_at_1_per_μm_eV": 3.14, "onset_above_band_gap_eV": 0.32, "onset_of_direct_absorption_at_10_per_μm_eV": 3.21, "direct_absorption_at_589_nm_per_μm": 0, "efficiency_of_an_ideal_solar_cell_0.5_μm_thick_by_direct_absorption_percent": 2.8}, "ground_state": {"method": "r²SCAN+rVV10", "program": "dft", "energy_above_hull_meV_per_atom": 0, "magnetic_order": "none"}, "notes_on_the_results": {"notes": ["Every transition is moved up by 1.27 eV, which makes the least direct gap 3.13 eV, as in HSE06. The band gap in HSE06 is 2.82 eV, and without phonons nothing is absorbed between the two.", "The transition across r²SCAN+rVV10's least direct gap, at the zone-boundary point k = (1, 0, −0.5), is forbidden or nearly so: its Kane energy 2|p|²/m is under 0.01 eV. The first transition at that point whose mean Kane energy is 1 eV or more lies 0.30 eV higher. But absorption is strong just above that gap, so the transition across the least direct gap doesn't describe the edge.", "Some polarisation reaches 1 per μm at 3.13 eV, and at 3.22 eV all of them do, a spread of 0.09 eV. The first polarisation lies at 37° from c and the last at 25° from a, 89° apart.", "Up to 10 eV, the mean ε₂, smoothed, has 5 peaks, of which the lowest in energy and the most prominent are 7.5 at 3.4 eV, 7.9 at 4.3 eV, 1.8 at 6.3 eV and 2.5 at 7.0 eV.", "Sunlight (AM1.5G) offers 2.9 mA/cm² above the band gap of 2.82 eV, of which a film 500 nm thick on a mirror, with no reflection at its front, absorbs 1.2 by direct transitions. With only the radiative loss of a perfect absorber with that gap, a film's efficiency would be 2.8%. With so indirect a gap a real film also absorbs with a phonon's help, as silicon does, and could be far more efficient.", "The remaining notes are on the crystal's structure and ground state.", "Learned potentials relaxed some other structures of this formula and put them higher, and DFT didn't calculate them, so one may still be lower."]}, "run_times": {"this_property": ["HSE06 single point with band energies (11 atoms, 64 k-points, bands at 3 k-points): 16 s on 16 vCPUs (AMD EPYC).", "r²SCAN+rVV10 single point with independent-particle optics, 2 runs (11 atoms, 126 k-points): 21 s (1 k-point for the optics, 21 empty bands) and 5.7 min (37 empty bands) on 4 vCPUs (AMD EPYC).", "Together these used 29 vCPU-minutes."]}}